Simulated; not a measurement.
{"fragment": "Ni(CH3C(O)CHC(CH2)O)", "formula": "NiC5H6O2", "face": "NiSi(111)", "about": "Part of a network of reactions for the thermal atomic layer deposition of NiSi on itself. The slab was cut from the crystal at rev-vdW-DF2's lattice (a = 5.156, b = 3.364, c = 5.600 Å), and is 8.2 Å thick, with its lowest 57% of atoms held and Ni and Si outermost. In rev-vdW-DF2 it had the lowest surface energy, by only 1 to 3%, of 39 endings of 9 low-index faces that aren't polar, each in its smallest cell, at chemical potentials midway between those of the film's equilibria with its two neighbouring solids. In rev-vdW-DF2's tests of this slab with Cl, CO and an adatom, a finer k-mesh than the energies' moved an energy of adsorption by up to 0.01 eV (0.8%), a wider cell (where the site was the same) by 0.009 eV (0.7%), and more held layers by 0.03 eV (2.3%), where the percentages are of those energies' mean size.", "method": "Plane-wave PAW DFT. rev-vdW-DF2 made the structures and vibrations, from starts that learned potentials proposed, and r²SCAN+rVV10, optB88-vdW and RPBE are single points on those structures. optB88-vdW is close kin to rev-vdW-DF2, so their agreement shows little, and RPBE has no dispersion, so it binds large fragments too weakly. A star marks what is adsorbed. Each fragment is alone in its cell on a clean face, where a film that grows is crowded and rough. Energies are electronic, with no zero-point energy unless they say so. The slab is Ni42Si48, with its lowest 51 atoms held, in a cell of 1.16 nm² by 27.5 Å, with a dipole correction. Its k-mesh is 2×2 shifted for structures and 3×3 shifted for energies, which are extrapolated from a Gaussian smearing of 0.2 eV. Each energy had a search for lower electronic states. rev-vdW-DF2's also tested for a magnet, and the other methods have spin only where it found one. Free molecules and solids were relaxed in rev-vdW-DF2 too, in cells and meshes of their own, and each method has one cutoff for them and the slab. Atoms count as bonded within 1.22 times the sum of their covalent radii plus 0.1 Å, and hollows of different stacking aren't told apart. Wavenumbers are with the slab held still, so by the reduced mass the stretch of a bond to one of its atoms is too low, by up to about half where that atom is much the lighter.", "search": "The learned potential PET-MAD relaxed 112 starts, which were made by docking it at random sites. It then tried 96 changes to the lowest. Another learned potential relaxed 144 more starts. DFT relaxed 4 of the proposed structures.", "known_errors": ["Against 9 binding energies of H, O and small molecules on Ru, Rh and Ir, derived from measurements, the mean absolute error was 0.33 eV (29% of the mean size) in rev-vdW-DF2, 0.49 (43%) in r²SCAN+rVV10, 0.33 (29%) in optB88-vdW and 0.29 (25%) in RPBE. In rev-vdW-DF2, all of them were too strong. RPBE's error is mostly that of NH₃ and two alkanes, which it binds too weakly or not at all. In rev-vdW-DF2, 7 differences between them of over 0.2 eV (0.61 on average) were 25% off, and 100% had the right sign. So rev-vdW-DF2 missed our pass mark (0.2 eV and 25%, with differences under 50% off and 85% right in sign). Trends between faces are barely tested. No measured case had a halogen, a precursor or a large ligand, or was on Mo or a compound.", "In all 26 whole reactions that were checked against tabulated enthalpies (of metal halides, carbonyls and RuO₄), all four methods put the way from the gaseous precursor to the film too far uphill, by a mean 1.6 to 1.9 eV a molecule (47% to 57% of the mean size). Their spread doesn't show this error, and how it's shared among the steps is unknown.", "A random 75 early fragments were searched again, about three times as hard and from another seed. In rev-vdW-DF2 that found a state over 0.1 eV lower (3% of a mean formation energy) in 6 of them, by at most 0.8 eV. The larger ones among them had had about 50 to 65 starts on PET-MAD, where later ones have 112."], "first_starts_that_became_something_else_on_PET-MAD": {"Ni* + CH3C(O)CHC(CH2)O*": 2}, "formation_energy_eV": {"reaction": "Ni(solid) + 5 CH4(g) + 2 H2O(g) → Ni(CH3C(O)CHC(CH2)O)* + 9 H2(g)", "rev-vdW-DF2": 3.52, "r²SCAN+rVV10": 3.96, "optB88-vdW": 3.32, "RPBE": 5.45, "range": "2.13 eV, 52% of their mean size (0.64 eV without RPBE)", "signs": "agree"}, "in_rev-vdW-DF2": {"bonded": "Ni to 2 Ni and 3 Si; C to 1 Si; O to 1 Si", "bonds_to_the_slab_Å": {"Ni1–Si(s)": [2.25, 2.26, 2.31], "Ni1–Ni(s)": [2.52, 2.74], "C2–Si(s)": [1.98], "O6–Si(s)": [1.72]}, "own_bonds_Å": {"C2–C5": 1.47, "C5–O6": 1.33, "C5–C7": 1.38, "C7–C9": 1.43, "C9–C10": 1.51, "Ni1–O14": 1.91, "C9–O14": 1.27}, "bader_charge_e": -1.47, "bader_charges_e": {"Ni1": -0.01, "C2": -0.55, "C5": 0.6, "O6": -1.36, "C7": -0.03, "C9": 0.82, "C10": 0.01, "O14": -1.13}, "work_function_eV": {"clean": 4.92, "with_it": 4.31}, "d_band_centre_of_the_bonded_atoms_when_clean_eV": -2.1, "largest_move_of_a_slab_atom_Å": 0.33, "poses_and_their_eV_above_it_on_the_structures_mesh": [["Ni to 2 Ni and 3 Si; C to 1 Si; O to 1 Si", 0.0], ["Ni to 2 Ni and 3 Si; C to 1 Si (×2); C to 1 Ni; O to 1 Si", 0.11], ["Ni to 1 Ni and 3 Si; C to 1 Si; O to 1 Si", 0.23], ["Ni to 2 Ni and 3 Si; C to 1 Si; O to 1 Si", 0.32]], "structure_Å": "Ni1 0.00 0.00 0.55; C2 0.91 4.68 1.76; H3 0.22 5.30 2.35; H4 1.95 5.03 1.88; C5 0.77 3.25 2.05; O6 1.61 2.44 1.41; C7 -0.19 2.73 2.90; H8 -0.74 3.46 3.50; C9 -0.55 1.36 3.11; C10 -1.49 1.05 4.24; H11 -2.49 0.88 3.81; H12 -1.18 0.12 4.73; H13 -1.56 1.86 4.98; O14 -0.19 0.37 2.41; Ni(s) 1.21 0.90 -1.46; Si(s) -0.82 1.79 -0.65; Si(s) -1.22 -1.74 -0.21; Ni(s) -2.62 0.16 -0.25; Si(s) 2.08 -0.73 0.05; Si(s) 0.46 4.93 -0.15; Si(s) 2.25 2.51 -0.18"}, "run_times": ["a search for a fragment's poses with the learned potential PET-MAD (104 atoms): 846 s on 16 vCPUs (AMD EPYC).", "relaxations with a learned potential, and not DFT (104 atoms): 17 s on one shared H100.", "rev-vdW-DF2 relaxation of a slab, 5 runs (90 to 104 atoms): 40 to 276 s each on 16 vCPUs (AMD EPYC).", "rev-vdW-DF2 single point on a slab, with a search for lower electronic states, 3 runs (90 to 104 atoms): 25 to 457 s each on 16 vCPUs (AMD EPYC).", "r²SCAN+rVV10 single point on a slab, with a search for lower electronic states, 2 runs (90 to 104 atoms): 171 to 190 s each on 16 vCPUs (AMD EPYC).", "optB88-vdW single point on a slab, with a search for lower electronic states, 2 runs (90 to 104 atoms): 38 to 99 s each on 16 vCPUs (AMD EPYC).", "RPBE single point on a slab, with a search for lower electronic states, 2 runs (90 to 104 atoms): 40 to 52 s each on 16 vCPUs (AMD EPYC).", "rev-vdW-DF2 force constants of an adsorbate by finite differences in the DFT code, 3 runs (104 atoms): 403 to 1,020 s each on 16 vCPUs (AMD EPYC)."]}